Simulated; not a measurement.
{"title": "Diffusion of Ag through Mo, by vacancies", "series": ["Ag in elemental metals, on the host's site", "Guests in Mo, on the host's site"], "method": "Plane-wave PAW DFT in our DFT code, in a neutral periodic cell of the ideal crystal, of fixed size, at 0 K, with no zero-point energy or spin–orbit coupling. The learned potential PET-OMat-S 1.0 proposed starting structures, and gives none of the values. r²SCAN relaxed them with quicker settings: a 2×2×2 k-mesh, a smearing of 0.2 eV, coarser grids, larger cores for a host's late metals, and plane waves that fade out around 390 eV. r²SCAN's energies are single points at those structures, on a 5×5×5 mesh (interpolated from a coarser one) with that cutoff at 450 eV and a search for lower electronic and magnetic states, and are extrapolated from a smearing of 0.1 eV to none. PBEsol, RPBE and optB86b-vdW gave single points on the coarse mesh, with spin only where r²SCAN has moments and with those structures stretched to each one's own lattice, and take r²SCAN's correction for the mesh.", "search": "The potential found 3 forms and tried 17 paths between them. r²SCAN then made 4 relaxations, screened the saddles that could matter by single points, and made 3 climbing-image elastic bands, from bent starts. No saddle's vibrations were calculated. The search allows one vacancy, within 5.0 Å of the guest, and at most one host atom on a wrong site, so it leaves out clusters of vacancies. This is diffusion through the perfect lattice, while in a real film grain boundaries are often much faster.", "definitions": "The migration barrier is the highest saddle of the lowest path found on which the guest can travel without end, over the defect's lowest form. The pair has to travel as a whole, so the vacancy must also get round the guest, or leave it and come back. A binding energy is positive where the two attract. The activation energies are the highest saddle over the lone guest on its site, with and without the cost of making the vacancy, and hold at low temperature while few guests are paired. But where a vacancy costs less than the binding energy, most guests on these sites are paired in equilibrium, so the one with equilibrium vacancies counts from the pair, and equals the migration barrier. Clusters aren't allowed for. A guest that prefers another sort of site has to pay that difference too. A removed host atom joins the host. A relaxation volume is by how much the defect would swell a free crystal, and directions are on the conventional cell's three axes.", "known_errors": "Against measurements, the main method's activation energies were 7% off on average (0.23 eV, and at worst 32% too low, for Pt in Pt) for self-diffusion in 9 metals, and 6% off on average (0.22 eV, and at worst 17% too high, for Al in Zr) for 14 solutes in Ni, W, Ti and Zr. Differences between guests in one host were off by 0.28 eV, which is 74% of their mean size, and 10 of the 11 over 0.3 eV had the right sign. That misses our mark for the differences. The barrier wasn't checked apart from the other terms. In tests, a final mesh 1.6 times as dense moved 9 barriers by 0.01 eV on average (0.4% of their size, and 0.03 eV at most), and 21 vacancies' formation energies by 0.03 eV on average (1.4% of their size, and 0.13 eV at most). Cells of twice the size moved 14 barriers by 0.09 eV on average (3.0% of their size, and 0.39 eV at most), and 12 vacancies' formation energies by 0.07 eV on average (2.3% of their size, and 0.29 eV at most). VASP in our DFT code's place moved 7 barriers by 0.01 eV on average (0.3% of their size, and 0.02 eV at most), and 4 vacancies' formation energies by 0.01 eV on average (0.3% of their size, and 0.02 eV at most). The search can miss a lower path or form. Of 53 routes that a test searched again, twice as hard and with other potentials, 4 ended with a saddle or a resting form over 0.1 eV lower, and 2 with one that much higher, by up to 23% of the barrier. Binding energies are less sure in proportion. The denser mesh moved 7 of them by 0.03 eV on average (9% of their size, and 0.06 eV at most), and the larger cells moved 10 by 0.04 eV (10%, and 0.14 eV at most).", "host": {"name": "Mo", "structure": "body-centred cubic", "space_group": "Im-3m (229)", "r²SCAN lattice constants, Å": [3.151, 3.151, 3.151], "r²SCAN bulk modulus, GPa": 273, "supercell": "108 sites, at least 13.37 Å from their images"}, "values": {"migration barrier, eV": {"r²SCAN": 1.4, "PBEsol": 1.25, "RPBE": 1.21, "optB86b-vdW": 1.2}, "vacancy's formation energy, eV": {"r²SCAN": 3.11, "PBEsol": 2.98, "RPBE": 2.79, "optB86b-vdW": 2.9}, "activation energy with equilibrium vacancies, eV": {"r²SCAN": 3.95, "PBEsol": 3.73, "RPBE": 3.48, "optB86b-vdW": 3.6}, "binding energy of the lowest pair, eV": {"r²SCAN": 0.56, "PBEsol": 0.5, "RPBE": 0.53, "optB86b-vdW": 0.5}, "activation energy at a fixed concentration of vacancies, eV": {"r²SCAN": 0.84, "PBEsol": 0.75, "RPBE": 0.69, "optB86b-vdW": 0.71}, "r²SCAN binding energy of a pair 4.46 Å apart, partly with the quicker settings, eV": 0.04, "the path's highest hop that moves the guest": {"in which": "the guest moves 2.26 Å", "its top over the lowest pair, eV": {"r²SCAN": 0.62, "PBEsol": 0.54, "RPBE": 0.48, "optB86b-vdW": 0.51}}, "directions": "That barrier is for travel in all three dimensions.", "agreement": "r²SCAN, PBEsol, RPBE and optB86b-vdW put the migration barrier from 1.20 to 1.40 eV, a spread of 14% of r²SCAN's value."}, "rates": {"about": "Each is log₁₀ of a rate in s⁻¹, as ν exp(−E/kT) with that functional's energy. ν is 3.1 THz, the frequency in a sine-shaped well of the limiting hop's r²SCAN height, length and mass. That leaves out the entropy and the number of equivalent hops, which can add two or more decades, and an error of 0.1 eV is 0.75 decades at 400 °C.", "one pair's passages over the highest saddle": {"100 °C": {"r²SCAN": -6.4, "PBEsol": -4.4, "RPBE": -3.9, "optB86b-vdW": -3.7}, "400 °C": {"r²SCAN": 2.0, "PBEsol": 3.1, "RPBE": 3.4, "optB86b-vdW": 3.5}, "800 °C": {"r²SCAN": 5.9, "PBEsol": 6.6, "RPBE": 6.8, "optB86b-vdW": 6.9}}, "one guest atom's, with equilibrium vacancies": {"100 °C": {"r²SCAN": -40.9, "PBEsol": -37.9, "RPBE": -34.5, "optB86b-vdW": -36.2}, "400 °C": {"r²SCAN": -17.1, "PBEsol": -15.4, "RPBE": -13.5, "optB86b-vdW": -14.5}, "800 °C": {"r²SCAN": -6.1, "PBEsol": -5.0, "RPBE": -3.8, "optB86b-vdW": -4.4}}}, "the lowest form, in r²SCAN": {"form": "The guest is on a site of Mo, 0.23 Å from its centre. Empty site: Mo (2.5 Å from the guest).", "guest's nearest atoms' distances, Å": {"Mo": [2.74, 2.74, 2.74, 2.84, 2.84, 2.84, 2.98, 2.98, 2.98, 2.98, 3.25, 3.25, 3.25]}, "guest's Bader charge, e": -0.58, "guest's Bader volume, Å³": 17.9, "guest's moment, μB": 0.0, "relaxation volume, Å³": -5.3, "atoms around the guest (x y z from it, Å)": "Mo -1.75 -1.48 1.49; Mo 1.49 -1.48 -1.75; Mo 1.49 1.75 1.49; Mo 1.46 1.72 -1.72; Mo -1.72 1.72 1.46; Mo -1.72 -1.46 -1.72; Mo -1.72 1.72 -1.72; Mo -0.12 -2.98 -0.12; Mo 2.98 0.12 -0.11; Mo -0.11 0.12 2.98; Mo -3.25 0.14 -0.14; Mo -0.14 0.14 -3.25; Mo -0.14 3.25 -0.14"}, "the highest saddle, in r²SCAN": {"on a hop in which": "an atom of Mo moves 2.67 Å", "that atom's nearest atoms' distances, Å": {"Mo": [2.66, 2.66, 2.67, 2.67, 2.68, 2.7, 3.24, 3.24, 3.26], "Ag": [3.25]}, "guest's nearest atoms' distances, Å": {"Mo": [2.71, 2.72, 2.72, 2.88, 2.88, 2.9, 2.94, 2.94, 2.95, 3.1, 3.25, 3.33, 3.35, 3.36]}, "guest's Bader charge, e": -0.54, "guest's Bader volume, Å³": 17.5, "guest's moment, μB": 0.0, "relaxation volume, Å³": -5.0, "atoms around the guest (x y z from it, Å)": "Mo 1.37 -1.37 -1.90; Mo -1.85 -1.39 1.42; Mo 1.39 1.85 1.43; Mo 1.36 1.81 -1.78; Mo -1.82 -1.35 -1.79; Mo -1.80 1.80 1.38; Mo -0.24 -2.92 -0.22; Mo 2.93 0.24 -0.21; Mo -0.22 0.22 2.94; Mo -1.80 1.80 -1.76; Mo 2.28 -2.28 0.43; Mo -0.22 0.23 -3.32; Mo -3.34 0.23 -0.19; Mo -0.23 3.34 -0.19"}, "path": {"about": "Energies here are r²SCAN's with the quicker settings, over form A, which is the lowest with the final ones. These hops can be repeated without end, and each round advances the guest by 0.91 Å along [1 1 -1] on average.", "forms": {"A": {"energy, eV": 0.0, "form": "The guest is on a site of Mo, 0.23 Å from its centre. Empty site: Mo (2.5 Å from the guest)."}, "B": {"energy, eV": 0.51, "form": "The guest is on a site of Mo, 0.02 Å from its centre. Empty site: Mo (4.4 Å from the guest)."}}, "hops": [{"from": "A", "to": "B", "in which": "an atom of Mo moves 2.67 Å", "top, eV": 1.41}, {"from": "B", "to": "A", "in which": "an atom of Mo moves 2.67 Å", "top, eV": 1.41}, {"from": "A", "to": "A", "in which": "the guest moves 2.26 Å", "top, eV": 0.62}]}, "run_times": ["r²SCAN relaxation of the perfect supercell, in our DFT code (108 atoms): 127 s on 16 vCPUs (AMD EPYC).", "r²SCAN single points at the full cutoff, on the fine mesh with a search for lower electronic states, and on the coarse mesh, in our DFT code, 4 runs (107 to 108 atoms): 882 to 1,412 s each on 16 vCPUs (AMD EPYC).", "single points in PBEsol, RPBE, optB86b-vdW, in our DFT code, 4 runs (107 to 108 atoms): 163 to 879 s each on 8 vCPUs (AMD EPYC).", "relaxations of a reference crystal or molecule in each functional, in our DFT code, 4 runs (1 to 4 atoms): 5 to 11 s each on 8 vCPUs (AMD EPYC).", "a search for forms and paths with the learned potential PET-OMat-S 1.0, which only proposes structures (107 atoms): 241 s on 8 vCPUs (AMD EPYC).", "a stretch of the search for the lowest path, which is many r²SCAN relaxations and elastic bands, in our DFT code (107 atoms): 1,822 s on 16 vCPUs (AMD EPYC).", "r²SCAN single points at the full cutoff, on the fine mesh with a search for lower electronic states, and on the coarse mesh, in our DFT code, 2 runs (107 to 108 atoms): 745 to 834 s each on 32 vCPUs (AMD EPYC).", "a search for single sites' forms with the learned potential PET-OMat-S 1.0, which only proposes structures, 2 runs (107 to 108 atoms): 49 to 127 s each on 4 vCPUs (AMD EPYC).", "r²SCAN relaxations of one site, in our DFT code, 2 runs (107 to 108 atoms): 197 to 234 s each on 8 vCPUs (AMD EPYC)."]}